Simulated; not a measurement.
{"formula": "BaMgSbF", "space_group": "P4/nmm", "property": "quasiparticle band gap", "method": {"name": "G₀W₀ from r²SCAN, without phonons or spin–orbit coupling, but for the values that name the coupling", "program": "dft", "known_error": "In our tests on 16 semiconductors with heavy atoms, none an oxide, G₀W₀ from r²SCAN missed the measured band gap by 0.2 eV on average without spin–orbit coupling, and by 0.13 with it."}, "notes": ["For the gap with spin–orbit coupling, each band edge is moved as the coupling moves it in r²SCAN.", "Excitons absorb light below this gap: in our calculations on halides by 0.1 eV in a network with a narrow gap, as in PbI₂, and by 0.5 to 2.3 eV where the gap is wide or the complexes are separate, as in NaCl, LiF and Cs₂TiBr₆.", "The DFT code gives the quasiparticle levels, and our own scripts extrapolate them in plane waves and k-points and interpolate them onto a denser mesh of k-points."], "caution": "Some of these results are doubtful; see the notes after them.", "structure": {"origin_choice": 2, "cell": {"a": 4.596, "c": 9.705}, "sites": [["Ba", "2c", 0.25, 0.25, 0.3616], ["Mg", "2a", 0.75, 0.25, 0], ["Sb", "2c", 0.25, 0.25, 0.8225], ["F", "2b", 0.75, 0.25, 0.5]], "relaxed_in": "r²SCAN+rVV10", "starting_structure": "a calculated one, made by putting other elements into a structure from the Materials Project or the Crystallography Open Database and relaxing it with the learned potential PET-OMat"}, "values": {"band_gap_eV": 2.24, "gap_type": "direct, or nearly so", "valence_top_at": "Γ", "conduction_bottom_at": "Γ", "least_direct_gap_eV": 2.24, "numerical_error_eV": 0.06, "quasiparticle_weight_at_valence_top": 0.78, "quasiparticle_weight_at_conduction_bottom": 0.8, "gap_between_the_same_states_in_r²SCAN_eV": 1.57, "gap_between_the_same_states_with_bare_exchange_eV": 6.3, "band_gap_with_spin_orbit_eV": 2.04, "least_direct_gap_with_spin_orbit_eV": 2.04}, "ground_state": {"method": "r²SCAN+rVV10", "program": "dft", "energy_above_hull_meV_per_atom": 0, "band_gap_eV": 1.54, "band_gap_with_spin_orbit_eV": 1.34, "magnetic_order": "none"}, "notes_on_the_results": {"notes": ["G₀W₀ starts from r²SCAN without rVV10, whose gap on this structure is 1.57 eV.", "Other k-points, in another valley or along a flat band, lie so near an edge in energy that whether the gap is direct is too close to tell. Taken at face value, the valence band is 0.01 eV lower at Z than at Γ.", "On 64 k-points, with the screening and the empty bands cut off at 100 eV, G₀W₀'s gap is an unconverged 2.12 eV. Extrapolating the mesh, from 32 and 64 points, changes that by −0.01 eV. Extrapolating the basis, by runs with harder PAW files and cutoffs of up to 260 eV on a coarser mesh, and by a remainder that is fitted to higher cutoffs in small cells, changes it by +0.13 eV. The numerical error is about ±0.06 eV, mostly from the basis."]}, "run_times": {"this_property": ["G₀W₀@r²SCAN quasiparticle energies with their ground state, 5 runs (8 atoms): from 9 s (4 k-points, 507 bands, 100 eV screening cutoff) to 2.7 min (4 k-points, 1,999 bands, 260 eV screening cutoff) on 4 vCPUs (Intel Xeon), summing to 4.9 min.", "G₀W₀@r²SCAN quasiparticle energies with their ground state (8 atoms, 64 k-points, 507 bands, 100 eV screening cutoff): 10 s on 16 vCPUs (AMD EPYC).", "r²SCAN+rVV10 single point with band energies (8 atoms, 75 k-points, bands at 11 k-points): 11 s on 4 vCPUs (Intel Xeon).", "r²SCAN single point, 2 runs (8 atoms): 9 s (75 k-points) and 11 s (192 k-points) on 4 vCPUs (AMD EPYC).", "r²SCAN single point with band energies, 2 runs (8 atoms, 75 k-points): 8 s (bands at 3 k-points) and 16 s (bands at 58 k-points) on 4 vCPUs (AMD EPYC).", "r²SCAN+SOC single point with band energies (8 atoms, 75 k-points, with a search for the band edges over many further k-points): 16 s on 16 vCPUs (Intel Xeon).", "Together these used 30 vCPU-minutes."]}}